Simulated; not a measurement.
{"formula": "MgS", "space_group": "P6_3mc", "property": "Seebeck coefficient against doping and temperature", "of": {"carriers": "electrons"}, "method": {"name": "Boltzmann equation at a constant relaxation time, on r²SCAN's bands with spin–orbit coupling", "program": "The DFT code and BoltzTraP2 26.3.1", "known_error": "In our only tests with gaps over 1 eV in r²SCAN, on three oxides and TiCoSb, whose gaps reach 2.2 eV, it fell short of all 14 measured coefficients, typically by a third. Our checks add no k-points between the lines that a note describes, so a value can occasionally be off by several times what they show, above all where many bands cross near an edge, as in a supercell."}, "notes": ["Each mass is that of one parabolic band with as many electrons and the same conductivity or Seebeck coefficient.", "The values without an axis are for grains of all orientations side by side.", "While one sign of carrier conducts, the coefficient depends on how the relaxation time changes with energy, and not on its length. The second set of values has scattering in proportion to the density of states, which in doped crystals missed measurements by more, nearly always falling short, and sometimes had the wrong sign.", "Doping only moves the Fermi level in the static crystal's bands, which is crude at 10²¹ per cm³. Phonon drag and polarons are left out, and whether the crystal can be so doped or so heated isn't calculated.", "The remaining notes are on the crystal's structure and ground state.", "The gap in r²SCAN is typically 20 to 30% too narrow, by our tests."], "structure": {"cell": {"a": 4.011, "c": 19.543}, "sites": [["Mg", "2a", 0, 0, 0], ["Mg", "2b", "1/3", "2/3", 0.166], ["Mg", "2b", "1/3", "2/3", 0.833], ["S", "2a", 0, 0, 0.1253], ["S", "2b", "1/3", "2/3", 0.2916], ["S", "2b", "1/3", "2/3", 0.9586]], "relaxed_in": "r²SCAN", "starting_structure": "a calculated one from the Alexandria database"}, "values": {"net_doping_per_cm3": [1e+18, 1e+19, 1e+20, 1e+21], "seebeck_coefficient_microvolt_per_K": {"300 K": [-330, -149, -41, null], "600 K": [-421, -230, -86, null], "900 K": [-487, -293, -143, null]}, "seebeck_coefficient_with_scattering_by_density_of_states_microvolt_per_K": {"300 K": [-285, -111, -22, null], "600 K": [-371, -182, -40, null], "900 K": [-422, -229, -62, null]}, "seebeck_coefficient_by_axis_microvolt_per_K": {"a": {"300 K": [-330, -149, -40, null], "600 K": [-421, -230, -88, null], "900 K": [-489, -296, -150, null]}, "c": {"300 K": [null, -149, null, null], "600 K": [-421, -230, null, null], "900 K": [-482, null, null, null]}}, "conductivity_over_relaxation_time_1e18_per_ohm_m_s": {"300 K": [0.099, 0.97, 8.8, null], "600 K": [0.095, 0.94, 8.5, null], "900 K": [0.089, 0.88, 7.9, null]}, "conductivity_over_relaxation_time_by_axis_1e18_per_ohm_m_s": {"a": {"300 K": [0.098, 0.97, 8.7, null], "600 K": [0.095, 0.94, 8.5, null], "900 K": [0.089, 0.88, 8.0, null]}, "c": {"300 K": [null, 0.98, null, null], "600 K": [0.096, 0.95, null, null], "900 K": [0.089, null, null, null]}}, "fermi_level_above_the_conduction_band_bottom_eV": {"300 K": [-0.03, 0.05, 0.26, null], "600 K": [-0.12, 0.01, 0.25, null], "900 K": [-0.24, -0.05, 0.21, null]}, "conductivity_mass_in_electron_masses": {"300 K": [0.29, 0.29, 0.32, null], "600 K": [0.3, 0.3, 0.33, null], "900 K": [0.32, 0.32, 0.36, null]}, "seebeck_mass_in_electron_masses": {"300 K": [0.28, 0.28, 0.29, null], "600 K": [0.28, 0.29, 0.33, null], "900 K": [0.32, 0.32, 0.41, null]}, "highest_power_factor_over_relaxation_time_1e10_W_per_m_K2_s": {"300 K": 6.5, "600 K": 23, "900 K": 46}, "doping_at_that_power_factor_per_cm3": {"300 K": 4e+20, "600 K": 5e+20, "900 K": 7e+20}, "seebeck_coefficient_at_that_power_factor_microvolt_per_K": {"300 K": -49, "600 K": -87, "900 K": -114}, "with_a_coefficient_of_at_least_100_microvolt_per_K": {"highest_power_factor_over_relaxation_time_1e10_W_per_m_K2_s": {"300 K": 2.2, "600 K": null}, "doping_at_that_power_factor_per_cm3": {"300 K": 1e+19, "600 K": null}, "seebeck_coefficient_at_that_power_factor_microvolt_per_K": {"300 K": -133, "600 K": null}}, "gap_of_these_bands_eV": 4.12}, "ground_state": {"method": "r²SCAN", "program": "dft", "energy_above_hull_meV_per_atom": 29, "magnetic_order": "none"}, "notes_on_the_results": {"notes": ["The bands have a gap of 4.12 eV, against a gap of 4.14 eV without spin–orbit coupling.", "The sums count the calculated bands' states within 1.2 eV of the band edges, with BoltzTraP2's limit on the Fermi function's argument (fd._FD_XMAX) set to 60. For the second set, our script finds the mean squared velocity at each energy in bins of 0.005 meV, on up to eight randomly shifted k-meshes.", "BoltzTraP2 interpolated the bands from 180 k-points that symmetry leaves distinct, and misses further points near the edges by about 2 meV. The crystal's lattice planes lie up to 19.5 Å apart, so each k-point near a band edge was put on a line of 16 across the zone, at right angles to those planes. As a check, the sums were repeated with lines of half as many, and with a Fourier series that is smoother from one line to the next, each time with other random shifts. That changes the given tables of Seebeck coefficients and conductivities by 5% or less, with a coefficient's size taken as at least 86 μV/K and at most 500. Any that it changes by over 5%, or doesn't give, is null, as is an axis's coefficient wherever its conductivity is. So is any mass or power factor that rests on one, or itself changes by over 10%, or whose best doping isn't settled.", "A Seebeck coefficient is also null where the Fermi level would lie over 0.5 eV beyond the gap, which wasn't calculated.", "The highest power factor is sought among the dopings of 10¹⁷ to 10²¹ per cm³ that give the coefficient the carriers' own sign, and leave the Fermi level within 0.5 eV of the gap. At 300, 600 and 900 K it is still rising at one of those limits. At 300 and 600 K its coefficient is under 100 μV/K in size, so the carriers' own conduction of heat would leave a poor thermoelectric.", "The remaining notes are on the crystal's structure and ground state.", "The crystal lies 29 meV per atom above another structure of this formula, a measured one (COD 9008672) in space group Fm-3m."]}, "run_times": {"this_property": ["r²SCAN+SOC single point with band energies, 3 runs (12 atoms, 72 k-points): from 7 s (bands at 21 k-points) to 22 s (bands at 42 k-points) on 16 vCPUs, summing to 47 s.", "r²SCAN+SOC single point with band energies (12 atoms, 72 k-points, bands at 127 k-points): 57 s on 16 vCPUs (Intel Xeon).", "BoltzTraP2, band interpolation and Boltzmann transport, 3 runs (12 atoms, 36 bands): from 32 s (100 irreducible k-points) to 60 s (180 irreducible k-points) on 4 vCPUs (AMD EPYC), summing to 2.5 min.", "Together these used 38 vCPU-minutes."]}}